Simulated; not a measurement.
{"formula": "YAsS4", "space_group": "P-1", "property": "lattice thermal conductivity", "of": {"temperature_K": 300}, "method": {"name": "the phonons' Boltzmann equation with three-phonon, four-phonon and isotope scattering, and wave-like tunnelling between branches, on forces from r²SCAN+rVV10", "program": "The DFT code, phono3py 4.13 and FourPhonon 1.3, with our own scripts for the force constants", "known_error": "In our test of r²SCAN+rVV10 near 300 K on 14 crystals of layers or chains, and none of molecules, it was typically a factor of 1.4 from the measured value, and mostly too high."}, "notes": ["The crystal is taken as perfectly ordered, and any mixing of its elements on one kind of site, as in a solid solution, would usually lower the conductivity, and greatly if their masses differ widely.", "The conductivity is a mean over directions, for the perfect lattice as it is at 0 K, whether or not that survives to this temperature.", "The force constants were fitted to the forces in 142 randomly displaced supercells, with Born charges found by perturbation theory with r²SCAN.", "Across weak bonds the value is the least sure: in three layered crystals, other random supercells moved it by 11 to 24%, and the ratio of the best direction to the worst by up to 37%.", "The strongest bonds set the cubic forces' share, which says little of a loosely held atom.", "The carriers' medians are weighted by the heat that each mode carries, and that of the free path needn't be the product of the other two. These medians follow whichever modes still carry the heat, so more scattering can raise them.", "The carriers' speed along a direction is only its part that way, and the figures that name no direction are of the mean.", "Branches are counted from the lowest at each wavevector.", "The phonons' mesh has 729 wavevectors, and a listed mode's share of the heat is that of all its equivalent wavevectors together. The modes nearest Γ also stand for the longer waves that the mesh misses, so their shares, and those of the lowest frequencies, depend on the mesh.", "Tunnelling between branches is in the conductivity, and is left out of the shares of the heat and of the medians.", "An element's sites are numbered in the order in which the structure lists them.", "Wavevectors q are in the reciprocal axes of the conventional cell.", "The remaining notes are on the crystal's structure and ground state.", "The gap in r²SCAN+rVV10 is typically 20 to 30% too narrow, by our tests."], "structure": {"cell": {"a": 6.577, "b": 6.656, "c": 6.823, "alpha": 85.2, "beta": 87.94, "gamma": 81.31}, "sites": [["Y", "2i", 0.2066, 0.2015, 0.0695], ["As", "2i", 0.3087, 0.7633, 0.7933], ["S", "2i", 0.079, 0.0348, 0.7386], ["S", "2i", 0.115, 0.5279, 0.7682], ["S", "2i", 0.3991, 0.7744, 0.0984], ["S", "2i", 0.4215, 0.2607, 0.3897]], "relaxed_in": "r²SCAN+rVV10", "starting_structure": "a calculated one from the Alexandria database"}, "values": {"conductivity_W_per_m_K": 2.5, "conductivity_by_axis_W_per_m_K": {"a": 3.7, "b": 2.6, "c": 0.99}, "principal_conductivities_W_per_m_K": [0.97, 2.6, 3.8], "isotopically_pure_conductivity_W_per_m_K": 2.5, "conductivity_in_100_nm_grains_W_per_m_K": 1.7, "conductivity_by_axis_within_one_100_nm_grain_W_per_m_K": {"a": 2.6, "b": 1.9, "c": 0.65}, "frequency_below_which_heat_is_carried_in_100_nm_grains_cm-1": {"50%": 42, "90%": 132}, "percent_of_heat_by_the_lowest_three_branches_in_100_nm_grains": 75, "lattice_thermal_diffusivity_mm2_per_s": 1.6, "isochoric_heat_capacity_MJ_per_m3_K": 1.51, "heat_carriers": {"median_free_path_nm": 32, "median_speed_km_per_s": 2.0, "median_lifetime_ps": 15, "percent_of_heat_capacity_that_carries_half_the_heat": 1.1}, "heat_carriers_along_the_best_direction": {"median_speed_km_per_s": 1.8, "median_lifetime_ps": 14, "percent_of_heat_capacity_that_carries_half_the_heat": 0.74}, "heat_carriers_along_the_worst_direction": {"median_speed_km_per_s": 1.1, "median_lifetime_ps": 22, "percent_of_heat_capacity_that_carries_half_the_heat": 0.32}, "frequency_below_which_heat_is_carried_cm-1": {"50%": 35, "90%": 103}, "percent_of_heat_by_frequency_cm-1": {"0 to 20": 15, "20 to 40": 44, "40 to 60": 21, "60 to 80": 6, "80 to 100": 4, "100 to 120": 2, "120 to 140": 2, "140 to 160": 2, "over 160": 5}, "percent_of_heat_by_branch": {"1": 23, "2": 31, "3": 28, "4": 4, "5": 2, "6": 1, "7 to 36": 11}, "modes_that_carry_the_most_heat": [{"branch": 3, "at": "q = (1/9, 0, 0)", "equivalent_wavevectors": 2, "frequency_cm-1": 28, "speed_km_per_s": 4.8, "lifetime_ps": 44, "percent_of_heat": 3.1}, {"branch": 2, "at": "q = (0, 1/9, 0)", "equivalent_wavevectors": 2, "frequency_cm-1": 12, "speed_km_per_s": 2.8, "lifetime_ps": 81, "percent_of_heat": 1.9}, {"branch": 3, "at": "q = (1/9, 0, 1/9)", "equivalent_wavevectors": 2, "frequency_cm-1": 27, "speed_km_per_s": 4.0, "lifetime_ps": 42, "percent_of_heat": 1.8}, {"branch": 3, "at": "q = (0, 1/9, 0)", "equivalent_wavevectors": 2, "frequency_cm-1": 24, "speed_km_per_s": 4.0, "lifetime_ps": 33, "percent_of_heat": 1.6}, {"branch": 3, "at": "q = (0, 0, 1/9)", "equivalent_wavevectors": 2, "frequency_cm-1": 15, "speed_km_per_s": 2.8, "lifetime_ps": 62, "percent_of_heat": 1.4}, {"branch": 3, "at": "q = (1/9, 0, −1/9)", "equivalent_wavevectors": 2, "frequency_cm-1": 34, "speed_km_per_s": 4.5, "lifetime_ps": 26, "percent_of_heat": 1.4}, {"branch": 3, "at": "q = (0, 1/9, 1/9)", "equivalent_wavevectors": 2, "frequency_cm-1": 25, "speed_km_per_s": 3.5, "lifetime_ps": 39, "percent_of_heat": 1.3}, {"branch": 2, "at": "q = (1/9, 1/9, 1/9)", "equivalent_wavevectors": 2, "frequency_cm-1": 20, "speed_km_per_s": 2.8, "lifetime_ps": 61, "percent_of_heat": 1.2}], "heat_capacity_weighted_anharmonic_linewidth_percent_of_frequency": 1.7, "cubic_forces_at_classical_thermal_displacements_percent_of_harmonic": 18, "four_phonon_percent_of_heat_carrying_phonons_scattering": 7, "tunnelling_percent_of_conductivity": 4}, "ground_state": {"method": "r²SCAN+rVV10", "program": "dft", "energy_above_hull_meV_per_atom": 67, "magnetic_order": "none"}, "notes_on_the_results": {"notes": ["The direction of the lowest principal value lies 4° from the normal to a and b.", "The conductivity would be 8% higher without four-phonon scattering, and 1% lower in the relaxation-time approximation.", "Our own correction for the longest sound waves, which phono3py's mesh samples poorly, gives 11% of the conductivity.", "The grains' walls are taken to scatter every phonon. The conductivity in grains includes 0.11 W/(m K) of tunnelling, which was calculated again with the walls' scattering added to the modes' widths. The values by axis within one grain include tunnelling.", "Tunnelling isn't calculated again for the mean values without four-phonon scattering and with one isotope of each element, but is held at 0.11 W/(m K).", "By the fitted force constants, the lowest optical mode at Γ is 81 cm⁻¹, with 40% of its kinetic energy on As, 38% on S (12% on S1) and 22% on Y; and the lowest mode of the waves that double the cell, at q = (0, 0, 1/2), is 23 cm⁻¹, moving the atoms mostly along b, with 39% of its kinetic energy on S (13% on S2 and 12% on S1), 37% on Y and 24% on As. Under 40 cm⁻¹ the fit can be off by tens of cm⁻¹, and can hide a weak instability. A mode can be low because its atoms are heavy, so these shares needn't show which atom is held most loosely.", "A separate calculation of its harmonic spectrum, by frozen waves, found no imaginary mode at its own wavevectors."]}, "run_times": {"this_property": ["Drawing of randomly displaced supercells: 2 s on 4 vCPUs (AMD EPYC).", "r²SCAN+rVV10 single point, 146 runs: from 5 s (36 atoms, 6 k-points) to 32 s (60 atoms, 12 k-points) on 16 vCPUs, summing to 33 min.", "r²SCAN DFPT permittivity and Born charges with their ground state (12 atoms, 48 k-points, further k-points of its own for the field's response): 45 s on 16 vCPUs (Intel Xeon).", "phono3py and FourPhonon, phonon Boltzmann transport with three-phonon scattering and randomly sampled four-phonon processes, after a fit of force constants to given forces (12 atoms, 729 three-phonon q-points): 7.8 min on 16 vCPUs (AMD EPYC).", "Together these used 11 vCPU-hours."]}}